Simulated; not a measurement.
{"formula": "BaCaSiO4", "space_group": "P2_1/m", "property": "band gap", "method": {"name": "HSE06, without phonons or spin–orbit coupling, but for the values that name the coupling", "program": "dft"}, "structure": {"cell": {"a": 5.509, "b": 5.715, "c": 7.1, "beta": 108.7}, "sites": [["Ba", "2e", 0.1985, 0.25, 0.4242], ["Ca", "2e", 0.2996, 0.25, 0.9666], ["Si", "2e", 0.7393, 0.25, 0.8214], ["O", "2e", 0.9181, 0.25, 0.0525], ["O", "2e", 0.9212, 0.25, 0.6783], ["O", "4f", 0.4549, 0.5241, 0.2231]], "relaxed_in": "r²SCAN", "starting_structure": "a calculated one from the Alexandria database"}, "values": {"band_gap_eV": 6.24, "gap_type": "direct", "valence_top_at": "Γ", "conduction_bottom_at": "Γ", "least_direct_gap_eV": 6.24, "band_gap_with_spin_orbit_eV": 6.25}, "ground_state": {"method": "r²SCAN", "program": "dft", "energy_above_hull_meV_per_atom": 50, "band_gap_eV": 5.27, "magnetic_order": "none"}, "notes_on_the_results": {"notes": ["The gap with spin–orbit coupling is HSE06's, plus the 0.01 eV that the coupling adds to the gap in r²SCAN on this structure."], "on_the_method": {"known_error": "In our tests on 19 crystals other than halides to which it gave over 6 eV, HSE06 missed the measured gap, mostly an edge of absorption, by 0.65 eV on average, and was usually too narrow."}}, "run_times": {"this_property": ["HSE06 single point with band energies (14 atoms, 24 k-points, bands at 4 k-points): 11 s on 16 vCPUs (AMD EPYC).", "r²SCAN+SOC single point with band energies (14 atoms, 48 k-points, with a search for the band edges over many further k-points): 12 s on 16 vCPUs (AMD EPYC).", "Together these used 6.1 vCPU-minutes.", "Of these, the runs added for a study of the band edges with spin–orbit coupling (methods run: r²SCAN+SOC) used 3.2 vCPU-minutes.", "A calculation may also rest on runs that weren't added for it."]}}